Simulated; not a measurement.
{"formula": "Ca3AgO4", "space_group": "Pm-3m", "property": "Bader charges", "method": {"name": "r²SCAN, with Bader's analysis of the density", "program": "our DFT code", "known_error": "In our tests on over 100 crystals, our DFT code's and VASP's mean charges of an element differed by 0.01 e in the median, and by about 0.3 e at most, in perchlorates, where our DFT code's match a calculation with all the electrons."}, "notes": ["Sites are numbered by element in the order of the structure's list, and are given only where an element's atoms differ by 0.05 e or more.", "A Bader charge is not an oxidation state: in a salt it's usually smaller, and in an alloy it also counts how the atoms share the space.", "Our own script averages the atoms' charges, and gives any maximum of the density on a bond between two like atoms of a non-metal or metalloid to those atoms.", "Electrons between the atoms, as in an electride, count as an atom's unless the density has a maximum there."], "caution": "The crystal's structure or ground state is in some doubt; see the notes after the results.", "structure": {"cell": {"a": 4.745}, "sites": [["Ag", "1a", 0, 0, 0], ["Ca", "3c", 0, 0.5, 0.5], ["O", "1b", 0.5, 0.5, 0.5], ["O", "3d", 0.5, 0, 0]], "relaxed_in": "r²SCAN", "starting_structure": "a calculated one from the Open Quantum Materials Database"}, "values": {"mean_charges_e": {"Ag": 0.77, "Ca": 1.54, "O": -1.35}, "charges_of_unlike_sites_e": {"O1": -1.51, "O2": -1.29}, "mean_basin_volumes_Å3": {"Ag": 16.1, "Ca": 11.3, "O": 14.2}}, "ground_state": {"method": "r²SCAN", "program": "our DFT code", "energy_above_hull_meV_per_atom": 8, "magnetic_order": "none"}, "notes_on_the_results": {"notes": ["The remaining notes are on the crystal's structure and ground state.", "By the formula's charges, there are holes on its Ag or its anions, which r²SCAN may spread too far. So the real crystal may have moments or a gap, as most other salts with such holes do in our calculations."]}, "run_times": {"this_property": ["Our DFT code, r²SCAN single point with Bader charges (8 atoms, 864 k-points): 6 s on 4 vCPUs (AMD EPYC)."]}}